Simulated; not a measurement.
{"formula": "ZrGeTe4", "space_group": "Cmc2_1", "property": "point defect", "of": {"defect": "Zr vacancy"}, "method": {"name": "HSE06 supercell at one k-point, with the atoms held where r²SCAN+rVV10 left them after a search in PBEsol, and corrected for its size", "program": "VASP 6.6.1, with our DFT code for the band gap and the permittivities, our DFT code for the step to the valence-band top, and pydefect 0.10.1 for the correction", "known_error": "This sort of defect wasn't checked systematically, but donors' levels deeper than 0.1 eV were 0.3 eV from measured ones on average, and anion vacancies' 0.5 eV. Any check of this hybrid's levels against measurement, here or in the notes, used r²SCAN's step from the supercell's highest filled level to the valence-band top. None was repeated with the hybrid's own step, which is used here. That step is calculated in our DFT code, and is taken to be the same in VASP."}, "notes": ["Charges from +2 to −4 were calculated, in a supercell of 48 atoms whose images lie 10.1 Å apart. There, at one mean-value k-point, away from Γ, VASP relaxed 57 defect structures with PBEsol, and then, with r²SCAN+rVV10, the best at each charge that the defect held. A relaxation stops, often at its first step in the second functional, once it is predicted to gain under 4 meV more in the first or 8 meV in the second, and that gain is counted. One that runs out of steps may have up to 50 meV left. The size correction (after Kumagai and Oba) uses a static permittivity of 11 to 21 by axis."], "caution": "Some of these results are doubtful; see the notes after them.", "structure": {"cell": {"a": 4.007, "b": 16.194, "c": 11.078}, "sites": [["Zr", "4a", 0, 0.1529, 0], ["Ge", "4a", 0, 0.2716, 0.1911], ["Te", "4a", 0, 0.1208, 0.7264], ["Te", "4a", 0, 0.2217, 0.4233], ["Te", "4a", 0, 0.3994, 0.6859], ["Te", "4a", 0, 0.4815, 0.4698]], "relaxed_in": "r²SCAN+rVV10", "starting_structure": "a measured one from the Crystallography Open Database"}, "values": {"host_band_gap_eV": 0.75, "stable_charges": [0, -2], "transition_levels": [{"charges": "0/-2", "above_valence_band_eV": 0.5, "below_conduction_band_eV": 0.25}]}, "ground_state": {"method": "r²SCAN+rVV10", "program": "our DFT code", "energy_above_hull_meV_per_atom": 0, "magnetic_order": "none"}, "notes_on_the_results": {"notes": ["VASP then ran HSE06 on five of the defect's structures and on the perfect cell, with the atoms held. Those are the states that were stable in r²SCAN or might become so, and the hybrid hasn't tested any other charge. The valence-band top is the perfect cell's highest level, moved by HSE06's own step from its k-point to the true top, and the gap of 0.7 eV is HSE06's by our DFT code. These values leave out spin–orbit coupling, which narrows the ground state's gap by 0.09 eV. The step from the perfect cell's highest filled level to the valence-band top is 0.35 eV, by two HSE06 runs in our DFT code on r²SCAN+rVV10's structures: the perfect supercell at its one k-point, and the crystal's own cell on a k-mesh. Having only one k-point shifts that level, usually downwards through the exact exchange, and counting the step from it cancels that error.", "A hybrid can put a charge's structures and spins in another order than r²SCAN+rVV10 does, and tends to favour bonds between anions. So any other one that r²SCAN+rVV10 had relaxed was to be repeated too, if by r²SCAN+rVV10's differences of energy it would come within 0.2 eV of being stable in HSE06, within 0.5 eV at a charge that HSE06 hadn't yet run, or within 0.8 eV where it has more such bonds than r²SCAN+rVV10's choice. That added two runs, at a charge of 0 and −2, but none of them changes the stable states.", "As the Fermi level rises through the gap, the defect's charge goes from 0 to −2. (0/−2) lies 0.50 eV above the valence-band top and 0.25 eV below the conduction-band bottom. It takes more than one electron at once (negative U), and there the charge −1 lies 0.29 eV higher. No positive state was found to be stable in the gap.", "Counting from the valence-band top, the study from r²SCAN+rVV10's energies, in the same gap, has (0/−2) at 0.46 eV.", "At a charge of −2, one Ge atom nearby moves 3.3 Å, into the empty site, and then has 6 Te at 2.79 to 3.30 Å, and 10 atoms have between them formed 5 Ge–Te bonds of 2.79 to 2.98 Å and 2 Te–Te bonds of 2.83 to 2.96 Å. At a charge of 0, one Te atom nearby moves 3.1 Å, into the empty site, and then has 1 Ge at 2.81 Å and 5 Te at 2.90 to 3.19 Å.", "At the higher charges, the vacancy's holes can bond the anions around it in many ways. So further starting structures brought those anions together, or moved one towards the empty site. The most promising new structures, if any, were also relaxed in r²SCAN+rVV10, and count where it finds them clearly lower. A still lower one isn't ruled out. That near the conduction-band bottom, and at so high a charge, (0/−2) may not lie in the gap at all, given the error of the correction for the cell's size.", "At a charge of −2 it has in effect become Ge on Zr's site beside a vacancy of Ge. At a charge of 0 it has in effect become Te on Zr's site beside a vacancy of Te. No barrier to that change was calculated, so a plain vacancy may persist, with other levels. Only the nearest neighbours are listed, so longer bonds may be left out.", "The remaining notes are on the crystal's structure and ground state.", "In r²SCAN+rVV10, a gap as narrow as this crystal's is often half the real one, or less."]}, "run_times": {"this_property": ["Our DFT code, r²SCAN single point, 2 runs (12 atoms): 9 s (24 k-points) and 18 s (120 k-points) on 4 vCPUs (AMD EPYC).", "Our DFT code, r²SCAN single point with band energies (12 atoms, 81 k-points, bands at 100 k-points): 24 s on 16 vCPUs (AMD EPYC).", "Our DFT code, r²SCAN single point with band energies (12 atoms, 81 k-points, bands at 18 k-points): 30 s on 4 vCPUs (AMD EPYC).", "Our DFT code, HSE06 single point with band energies (12 atoms, 81 k-points, bands at 4 k-points): 2.9 min on 32 vCPUs (AMD EPYC).", "Our DFT code, r²SCAN single point with band energies (12 atoms, 81 k-points, bands at 4 k-points): 23 s on 4 vCPUs (AMD EPYC).", "Our DFT code, r²SCAN DFPT Γ-point phonons, permittivity and Born charges with their ground state (12 atoms, 120 k-points, further k-points of its own for the field's response): 3.2 min on 16 vCPUs (AMD EPYC).", "pydefect, finite-size charge corrections, 59 runs: 2 to 4 s each on 4 vCPUs, summing to 2.0 min.", "Our DFT code, HSE06 single point of the perfect supercell for the step to the valence-band top (48 atoms, 1 k-point): 12 s on 16 vCPUs (Intel Xeon).", "Our DFT code, HSE06 single point with band edges for the step to the valence-band top (12 atoms, 63 k-points): 20 s on 16 vCPUs (Intel Xeon).", "Its runs, timed or not, include those on the perfect crystal, and the semilocal search for the defect's structures."]}}